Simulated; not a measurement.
{"formula": "CuInZrSe2S", "space_group": "Cmcm", "property": "spin–orbit splittings at the band edges", "method": {"name": "r²SCAN with spin–orbit coupling", "program": "dft", "known_error": "In our tests on 11 semiconductors with no atom heavier than tellurium, r²SCAN's split-off energies were typically 5% under the measured ones (in Carrier and Wei, arXiv:cond-mat/0403409), while its gaps are usually too narrow, and its spin splittings have had only one test against measurement (Sakano et al., arXiv:1205.3005)."}, "notes": ["The bands, and so the gap, were made self-consistent with spin–orbit coupling, with no atom moved.", "The crystal has an inversion, which with time reversal keeps every level twofold, so no band's spins are split.", "The remaining notes are on the crystal's structure and ground state.", "r²SCAN puts Cu's and Ag's filled d levels too high, so such a compound's gap is typically 0.6 to 1.1 eV too narrow, and can close."], "structure": {"cell": {"a": 3.806, "b": 14.279, "c": 9.879}, "sites": [["Cu", "4c", 0, 0.4661, 0.25], ["In", "4c", 0, 0.7334, 0.25], ["Zr", "4a", 0, 0, 0], ["Se", "8f", 0, 0.3688, 0.0506], ["S", "4c", 0, 0.0593, 0.25]], "relaxed_in": "r²SCAN", "starting_structure": "a calculated one from the Open Quantum Materials Database"}, "values": {"r²SCAN_gap_without_the_coupling_eV": 0.42, "r²SCAN_gap_with_the_coupling_eV": 0.41, "valence_top_at": "Γ", "conduction_bottom_at": "Γ", "valence_spin_splitting_meV": 0, "valence_spin_splitting_coefficient_α_eV_Å": 0, "conduction_spin_splitting_meV": 0, "conduction_spin_splitting_coefficient_α_eV_Å": 0}, "ground_state": {"method": "r²SCAN", "program": "dft", "energy_above_hull_meV_per_atom": 48, "magnetic_order": "none"}, "notes_on_the_results": {"notes": ["Without the coupling, neither edge is a threefold level that lies clear of the other bands, so no split-off energy is given."]}, "run_times": {"this_property": ["r²SCAN+SOC single point with band energies (12 atoms, 81 k-points, with a search for the band edges over many further k-points): 17 s on 16 vCPUs (AMD EPYC)."]}}